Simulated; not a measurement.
{"formula": "SbPS4", "space_group": "P-1", "property": "refractive index and optical absorption", "method": {"name": "r²SCAN+rVV10 by independent particles, moved to HSE06's gap, without excitons, local fields, phonons or spin–orbit coupling", "program": "dft", "known_error": "In our tests on 54 crystals with direct gaps over 1.2 eV, it missed the refractive index measured below the gap by 3% on average, while Abbe numbers were about a quarter too high, and absorption near the edge was often only half the measured."}, "notes": ["Local fields would lower the index and the absorption most for light polarised perpendicular to its chains. If p, d or f levels of Sb form a band edge, spin–orbit coupling mixes them, which can brighten a weak or forbidden transition, though not one that parity forbids, and can shrink the spread between polarisations.", "The onsets share the error of HSE06's gap. In our tests on 150 semiconductors to which it gave 1 to 4 eV, HSE06 missed the measured gap by 0.3 eV on average, and was up to about 1 eV too narrow in ionic ones.", "Coordinates of k are in the reciprocal axes of the conventional cell.", "The remaining notes are on the crystal's structure and ground state.", "The gap in r²SCAN+rVV10 is typically 20 to 30% too narrow, by our tests."], "caution": "Some of these results are doubtful; see the notes after them.", "structure": {"cell": {"a": 6.322, "b": 13.014, "c": 22.477, "alpha": 89.91, "beta": 90.07, "gamma": 93.39}, "sites": [["Sb", "2i", 0.085, 0.4965, 0.3203], ["Sb", "2i", 0.1194, 0.773, 0.0878], ["Sb", "2i", 0.1436, 0.9837, 0.342], ["Sb", "2i", 0.3522, 0.9945, 0.8212], ["Sb", "2i", 0.385, 0.2706, 0.5869], ["Sb", "2i", 0.4142, 0.4834, 0.8418], ["P", "2i", 0.066, 0.4323, 0.1751], ["P", "2i", 0.114, 0.7965, 0.4467], ["P", "2i", 0.1411, 0.023, 0.1287], ["P", "2i", 0.3572, 0.9337, 0.6752], ["P", "2i", 0.3999, 0.2946, 0.9451], ["P", "2i", 0.4267, 0.5197, 0.6295], ["S", "2i", 0.0066, 0.5787, 0.1997], ["S", "2i", 0.0317, 0.76, 0.3612], ["S", "2i", 0.0502, 0.9126, 0.1895], ["S", "2i", 0.1194, 0.9032, 0.8997], ["S", "2i", 0.1548, 0.1983, 0.5022], ["S", "2i", 0.1578, 0.9253, 0.6037], ["S", "2i", 0.189, 0.1911, 0.9845], ["S", "2i", 0.2133, 0.6468, 0.8476], ["S", "2i", 0.2424, 0.6308, 0.6615], ["S", "2i", 0.1953, 0.8671, 0.7469], ["S", "2i", 0.2645, 0.4458, 0.5601], ["S", "2i", 0.2671, 0.4364, 0.943], ["S", "2i", 0.211, 0.3665, 0.2474], ["S", "2i", 0.282, 0.938, 0.4431], ["S", "2i", 0.2838, 0.9471, 0.0599], ["S", "2i", 0.2626, 0.424, 0.1036], ["S", "2i", 0.301, 0.6949, 0.4873], ["S", "2i", 0.2962, 0.4068, 0.3998], ["S", "2i", 0.3539, 0.1345, 0.1595], ["S", "2i", 0.3331, 0.7017, 0.0025], ["S", "2i", 0.3852, 0.1469, 0.348], ["S", "2i", 0.4526, 0.0795, 0.7004], ["S", "2i", 0.4726, 0.2599, 0.8594], ["S", "2i", 0.4906, 0.409, 0.6901]], "relaxed_in": "r²SCAN+rVV10", "starting_structure": "a measured one from the Crystallography Open Database"}, "values": {"refractive_index_at_long_wavelengths": 2.52, "electronic_permittivity": 6.37, "refractive_index_at_589_nm": 2.72, "refractive_index_at_589_nm_by_polarisation": {"nearly perpendicular to the ac plane": 2.63, "at 6° from c": 2.63, "along a": 2.88}, "birefringence_at_long_wavelengths": 0.185, "birefringence_at_589_nm": 0.25, "abbe_number": null, "onset_of_direct_absorption_at_1_per_μm_eV": 2.88, "onset_above_band_gap_eV": 0.14, "onset_of_direct_absorption_at_10_per_μm_eV": 3.1, "direct_absorption_at_589_nm_per_μm": 0, "efficiency_of_an_ideal_solar_cell_0.5_μm_thick_by_direct_absorption_percent": 5.9}, "ground_state": {"method": "r²SCAN+rVV10", "program": "dft", "energy_above_hull_meV_per_atom": 0, "magnetic_order": "none"}, "notes_on_the_results": {"notes": ["Every transition is moved up by 0.55 eV, which makes the least direct gap 2.75 eV, as in HSE06. That is also its band gap.", "The transition across r²SCAN+rVV10's least direct gap, at the zone-boundary point k = (0.5, 0, 0), is weak: its Kane energy 2|p|²/m is 0.03 eV, as a mean over polarisations. That is summed over the 2 transitions within about 0.03 eV of the lowest. The first transition at that point whose mean Kane energy is 1 eV or more lies 0.39 eV higher.", "Some polarisation reaches 1 per μm at 2.86 eV, and at 2.98 eV all of them do, a spread of 0.12 eV. The first polarisation lies at 38° from b and the last at 45° from c, 50° apart. In between, the strongest absorption falls back to 1.2 per μm, at 2.96 eV.", "Up to 10 eV, the mean ε₂, smoothed by 0.1 eV, has peaks of 9.1 at 4.6 eV and 7.9 at 6.1 eV.", "The mean index rises by 0.1876 from 656 to 486 nm, for an Abbe number of 9.2, which doesn't count, since the crystal absorbs at or near those wavelengths.", "Sunlight (AM1.5G) offers 3.6 mA/cm² above the band gap of 2.75 eV, of which a film 500 nm thick on a mirror, with no reflection at its front, absorbs 2.6. With only the radiative loss of a perfect absorber with that gap, a film's efficiency would be 5.9%.", "Spin–orbit coupling, which is left out, narrows the least direct gap by 0.06 eV, and may move the onsets by as much."]}, "run_times": {"this_property": ["HSE06 single point (72 atoms, 4 k-points): 58 s on 32 vCPUs (AMD EPYC).", "r²SCAN+rVV10 single point with independent-particle optics (72 atoms, 12 k-points, 331 empty bands, k·p interpolation between the k-points): 37 min on 32 vCPUs (AMD EPYC).", "r²SCAN+rVV10 single point with independent-particle optics (72 atoms, 12 k-points, 1 k-point for the optics, 124 empty bands): 1.9 min on 16 vCPUs (AMD EPYC).", "Together these used 21 vCPU-hours."]}}